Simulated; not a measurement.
{"material": "amorphous Ti₀.₉Nd₀.₁O₁.₉₅ on InGaAs₂", "family": "amorphous insulators on silicon, germanium and other cubic channels", "design": {"channel": "InGaAs2", "host": "Ti", "guest": "Nd", "share": 0.1, "nitrogen": 0}, "what": "one cell of amorphous Ti₀.₉Nd₀.₁O₁.₉₅", "formula": "Nd4Ti31O68", "method": "Quenched from the melt with the learned potential PET-MAD, which also gave the vibrations, and relaxed with its cell in r²SCAN (our DFT code). The gap with vibrations is from one snapshot, so its difference from the gap at rest is noisy. A gap is at Γ. It passes over one filled level for every 20 anions, and up to as many empty ones that are spread over fewer than ten atoms. Our DFT code is version 0.2.0, and VASP is version 6.6.1, in our patched build r10. PET-MAD gives forces in two ways, as the gradient of its energy and by a quicker direct prediction, which needn't agree with it. This cell was quenched with the gradient, and the glasses in the method's own check against measurements with the direct forces. The optical permittivity is from r²SCAN in VASP.", "check_against_measurements": {"summary": "This method failed its check, against internal photoemission from one group on 12 channels and photoemission from seven groups on silicon. Between channels, a change in the insulator's conduction edge over the channel's valence edge was 0.68 eV off (root mean square), where 0.5 was allowed and predicting no change gives 0.70. A change of insulator was 0.69 eV off for electrons, against 0.64, and 0.87 for holes, against 0.92. Without silica, both were about twice as far off as predicting no change. Against internal photoemission, the conduction edges of insulators other than silica lay 0.5 eV too low on silicon, on average, and 0.5 eV too high on germanium. Barriers for holes were 0.7 eV too high on average, and Al₂O₃'s and HfO₂'s on silicon 0.9 to 2.3 eV too high. Nine of the alloy channels weren't compared, SiGe among them. The channel's gap, which the barrier for electrons subtracts, is unchecked, as are the density, the permittivity and the bonds.", "properties": {}}, "known_limit": "Where our DFT code holds a lanthanide's 4f shell in the core, it uses pslibrary's PAW files with an added f projector. That projector was set by agreement with VASP, so a repeat in VASP isn't wholly independent.", "caveats": ["The learned potential treated Nd as La. DFT has Nd with its 4f shell in the core, so the edges leave out any 4f levels.", "By our own rule, a cell is partly crystallised if its cations' strongest Bragg peak is over half a perfect crystal's. Glassy ones have 0.15 to 0.4 of it, and some lie between.", "The hybrid's gaps of these glasses can miss those of real films by about 2 eV either way. Silica's is 9.9 eV against a measured 8.9 (Afanas'ev and Stesmans, 2000)."], "quench_ps": 14.4, "partly_crystallised": false, "density_g_cm3": 3.756, "optical_permittivity_zz": 4.62, "gap_ev": {"r2scan": 3.268, "hse06": 4.455, "dielectric_dependent_pbe0": 4.899, "dielectric_dependent_pbe0_with_vibrations": 4.586}, "cations": {"Nd": {"anions_around": 7.75, "median_bond_angstrom": 2.505}, "Ti": {"anions_around": 5.194, "median_bond_angstrom": 1.902}}, "largest_force_left_ev_angstrom": 0.032, "structure_from_learned_potential": {"lattice_angstrom": [[11.302, 0.0, 0.0], [0.0, 11.302, 0.0], [0.0, 0.0, 11.302]], "sites_fractional": [["Nd", 0.5, 0.5683, 0.6498], ["Ti", 0.9467, 0.0583, 0.3344], ["O", 0.8171, 0.4804, 0.6089], ["O", 0.9123, 0.5672, 0.9619], ["O", 0.3212, 0.9838, 0.5287], ["O", 0.7131, 0.9791, 0.4987], ["O", 0.521, 0.6796, 0.953], ["Ti", 0.9144, 0.7207, 0.0141], ["O", 0.0304, 0.9751, 0.7059], ["O", 0.9566, 0.6119, 0.3404], ["Nd", 0.1092, 0.2777, 0.4309], ["O", 0.7104, 0.4906, 0.2966], ["Ti", 0.7332, 0.1479, 0.1271], ["O", 0.8312, 0.3747, 0.8477], ["Ti", 0.3632, 0.6165, 0.0411], ["Ti", 0.733, 0.2461, 0.7831], ["Ti", 0.9051, 0.7558, 0.285], ["O", 0.7754, 0.7779, 0.9409], ["O", 0.4573, 0.9289, 0.0527], ["O", 0.6577, 0.0854, 0.7504], ["Ti", 0.6012, 0.4271, 0.1942], ["O", 0.2719, 0.3161, 0.8854], ["Ti", 0.8679, 0.4202, 0.0194], ["O", 0.1416, 0.7756, 0.6961], ["O", 0.643, 0.2786, 0.1559], ["Ti", 0.9996, 0.1255, 0.6816], ["O", 0.3163, 0.7038, 0.1618], ["O", 0.8238, 0.7334, 0.1545], ["O", 0.3209, 0.2486, 0.4429], ["O", 0.4806, 0.3968, 0.2962], ["O", 0.1237, 0.5885, 0.5358], ["Nd", 0.5052, 0.9526, 0.6365], ["O", 0.1819, 0.0697, 0.3613], ["Ti", 0.7812, 0.8317, 0.5361], ["O", 0.6595, 0.7582, 0.6243], ["Ti", 0.345, 0.0927, 0.4101], ["Ti", 0.8702, 0.4794, 0.3143], ["O", 0.8737, 0.6815, 0.7428], ["O", 0.7085, 0.469, 0.0414], ["O", 0.3882, 0.1954, 0.7429], ["O", 0.6681, 0.3187, 0.6614], ["Ti", 0.1805, 0.7947, 0.1921], ["Ti", 0.387, 0.4063, 0.4218], ["O", 0.3698, 0.9107, 0.8061], ["O", 0.7998, 0.083, 0.2701], ["O", 0.9099, 0.3655, 0.4235], ["Ti", 0.4605, 0.8418, 0.9229], ["O", 0.0276, 0.5003, 0.756], ["O", 0.0361, 0.3452, 0.9857], ["O", 0.9718, 0.0874, 0.4878], ["O", 0.4372, 0.1847, 0.009], ["O", 0.9397, 0.8193, 0.5626], ["Ti", 0.1724, 0.1042, 0.1861], ["O", 0.6002, 0.8739, 0.8312], ["Ti", 0.9825, 0.1852, 0.9522], ["Ti", 0.2163, 0.5993, 0.4071], ["O", 0.0285, 0.1714, 0.256], ["O", 0.1483, 0.1589, 0.6104], ["O", 0.215, 0.4468, 0.3551], ["Ti", 0.5889, 0.5296, 0.9424], ["O", 0.8146, 0.8921, 0.7441], ["O", 0.4811, 0.4454, 0.8558], ["Ti", 0.865, 0.5146, 0.754], ["O", 0.318, 0.7343, 0.9245], ["O", 0.4063, 0.7608, 0.646], ["O", 0.5937, 0.071, 0.2224], ["O", 0.1851, 0.7574, 0.3537], ["O", 0.8686, 0.1143, 0.839], ["Ti", 0.9798, 0.8185, 0.7453], ["Ti", 0.7881, 0.3246, 0.5446], ["Ti", 0.2312, 0.2441, 0.7306], ["O", 0.2211, 0.2553, 0.1395], ["O", 0.0677, 0.0969, 0.042], ["O", 0.9891, 0.9037, 0.3149], ["O", 0.8766, 0.2348, 0.6415], ["O", 0.363, 0.5797, 0.4611], ["O", 0.4803, 0.4067, 0.5453], ["O", 0.7804, 0.7751, 0.3885], ["O", 0.0004, 0.8106, 0.9021], ["O", 0.0818, 0.1996, 0.8087], ["O", 0.2134, 0.3764, 0.6388], ["Ti", 0.737, 0.9964, 0.851], ["Ti", 0.4675, 0.0733, 0.1233], ["Nd", 0.1237, 0.9097, 0.5067], ["Ti", 0.1933, 0.3591, 0.0212], ["O", 0.3547, 0.0885, 0.2346], ["O", 0.7023, 0.2312, 0.4385], ["O", 0.6808, 0.5798, 0.8053], ["O", 0.9181, 0.4307, 0.1724], ["O", 0.1979, 0.9443, 0.1503], ["O", 0.6151, 0.2658, 0.8874], ["Ti", 0.6591, 0.0885, 0.3885], ["Ti", 0.7228, 0.7457, 0.7941], ["O", 0.4922, 0.5108, 0.0891], ["O", 0.2444, 0.5091, 0.0386], ["Ti", 0.1613, 0.5263, 0.6775], ["O", 0.2951, 0.5892, 0.7422], ["Ti", 0.4522, 0.2732, 0.8749], ["Ti", 0.2904, 0.7604, 0.7568], ["O", 0.8497, 0.2348, 0.0473], ["O", 0.0434, 0.7377, 0.1353], ["O", 0.5079, 0.0741, 0.4431], ["O", 0.7045, 0.0445, 0.0077]]}, "structure_after_r2scan": {"lattice_angstrom": [[11.286, -0.202, -0.29], [-0.202, 11.446, 0.431], [-0.29, 0.431, 10.803]], "sites_fractional": [["Nd", 0.4819, 0.5882, 0.6669], ["Ti", 0.946, 0.044, 0.3288], ["O", 0.8081, 0.4966, 0.5867], ["O", 0.9182, 0.5629, 0.94], ["O", 0.3099, 0.9779, 0.5408], ["O", 0.7091, 0.9679, 0.506], ["O", 0.5007, 0.6685, 0.9396], ["Ti", 0.9292, 0.6957, 0.021], ["O", 0.0166, 0.9994, 0.7171], ["O", 0.9674, 0.6266, 0.3951], ["Nd", 0.114, 0.2776, 0.374], ["O", 0.7428, 0.4597, 0.3293], ["Ti", 0.7257, 0.1512, 0.1226], ["O", 0.826, 0.382, 0.8311], ["Ti", 0.3708, 0.5948, 0.0582], ["Ti", 0.7266, 0.2564, 0.7571], ["Ti", 0.8887, 0.7476, 0.3223], ["O", 0.7726, 0.7431, 0.9684], ["O", 0.4581, 0.8951, 0.0915], ["O", 0.6446, 0.0895, 0.7309], ["Ti", 0.6148, 0.4112, 0.2214], ["O", 0.2702, 0.3064, 0.8888], ["Ti", 0.8744, 0.4152, 0.0185], ["O", 0.1347, 0.7937, 0.7061], ["O", 0.6336, 0.2756, 0.1551], ["Ti", 0.9926, 0.1433, 0.6436], ["O", 0.3333, 0.651, 0.1992], ["O", 0.8561, 0.6705, 0.186], ["O", 0.3182, 0.2458, 0.4385], ["O", 0.5088, 0.3844, 0.3375], ["O", 0.1888, 0.6434, 0.5193], ["Nd", 0.5002, 0.9426, 0.6424], ["O", 0.1689, 0.0542, 0.3567], ["Ti", 0.7678, 0.8212, 0.5542], ["O", 0.6251, 0.7697, 0.6382], ["Ti", 0.3365, 0.0904, 0.4179], ["Ti", 0.9007, 0.4998, 0.3105], ["O", 0.8434, 0.7033, 0.7182], ["O", 0.7218, 0.4633, 0.0492], ["O", 0.3722, 0.2021, 0.7352], ["O", 0.6623, 0.3292, 0.622], ["Ti", 0.2154, 0.7836, 0.1426], ["Ti", 0.3922, 0.4018, 0.445], ["O", 0.3722, 0.9037, 0.8263], ["O", 0.7945, 0.0714, 0.2682], ["O", 0.9449, 0.3807, 0.4234], ["Ti", 0.4664, 0.8324, 0.9465], ["O", 0.0172, 0.5378, 0.7175], ["O", 0.0359, 0.3545, 0.9741], ["O", 0.9608, 0.1112, 0.4717], ["O", 0.435, 0.156, 0.0013], ["O", 0.935, 0.8434, 0.5576], ["Ti", 0.1712, 0.0861, 0.1757], ["O", 0.6022, 0.8755, 0.8542], ["Ti", 0.9788, 0.2028, 0.9304], ["Ti", 0.2758, 0.618, 0.3746], ["O", 0.0174, 0.147, 0.2234], ["O", 0.1415, 0.1879, 0.5857], ["O", 0.237, 0.4609, 0.3657], ["Ti", 0.5925, 0.5219, 0.9519], ["O", 0.8035, 0.8988, 0.759], ["O", 0.4779, 0.4394, 0.8737], ["Ti", 0.8578, 0.5321, 0.7355], ["O", 0.3006, 0.7393, 0.9767], ["O", 0.3802, 0.7659, 0.6567], ["O", 0.5863, 0.0662, 0.2288], ["O", 0.2246, 0.777, 0.319], ["O", 0.8504, 0.1271, 0.8415], ["Ti", 0.972, 0.8456, 0.7401], ["Ti", 0.784, 0.3464, 0.5097], ["Ti", 0.2193, 0.2617, 0.7181], ["O", 0.2159, 0.2543, 0.1702], ["O", 0.0911, 0.1243, 0.0109], ["O", 0.9814, 0.887, 0.3134], ["O", 0.8616, 0.2457, 0.6262], ["O", 0.4154, 0.5899, 0.4483], ["O", 0.4455, 0.4081, 0.5965], ["O", 0.7536, 0.7577, 0.4075], ["O", 0.9896, 0.8049, 0.9058], ["O", 0.0626, 0.2288, 0.781], ["O", 0.2081, 0.4042, 0.6341], ["Ti", 0.7277, 0.0099, 0.848], ["Ti", 0.457, 0.0488, 0.13], ["Nd", 0.1439, 0.8564, 0.4848], ["Ti", 0.1933, 0.3422, 0.0238], ["O", 0.3466, 0.0735, 0.2391], ["O", 0.7107, 0.2282, 0.4173], ["O", 0.6666, 0.5835, 0.806], ["O", 0.9507, 0.4409, 0.1715], ["O", 0.1935, 0.9407, 0.1189], ["O", 0.6089, 0.263, 0.8649], ["Ti", 0.6545, 0.0851, 0.3936], ["Ti", 0.7134, 0.7494, 0.8131], ["O", 0.514, 0.5112, 0.1134], ["O", 0.2555, 0.4862, 0.0444], ["Ti", 0.162, 0.5497, 0.6603], ["O", 0.2777, 0.5963, 0.7745], ["Ti", 0.4473, 0.2658, 0.8683], ["Ti", 0.2781, 0.7625, 0.7806], ["O", 0.8476, 0.2415, 0.0462], ["O", 0.08, 0.7087, 0.1168], ["O", 0.5024, 0.0739, 0.4534], ["O", 0.6907, 0.0476, 0.0096]]}, "run_times": ["r²SCAN and HSE06 on the channel's crystal in our DFT code (8 atoms): 279 s on 16 vCPUs (AMD EPYC).", "melt and quench of the insulator on the channel with PET-MAD, 10 runs (230 atoms): 731 to 1,534 s each on 16 vCPUs (AMD EPYC, Intel Xeon).", "r²SCAN relaxation of the stack in our DFT code, 10 runs (230 atoms): 352 to 694 s each on 16 vCPUs (Intel Xeon).", "melt, quench and vibrations of the glass with PET-MAD, on its energy's gradient, 6 runs (103 atoms): 3,393 to 3,507 s each on 4 vCPUs (AMD EPYC).", "r²SCAN relaxation of the glass in our DFT code, 6 runs (103 atoms): 175 to 406 s each on 16 vCPUs (AMD EPYC, Intel Xeon).", "levels of the glass in our DFT code, once with HSE06 and twice with dielectric-dependent PBE0, 6 runs (103 atoms): 270 to 417 s each on 16 vCPUs (AMD EPYC)."]}